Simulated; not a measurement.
{"formula": "Zr2CS", "space_group": "R3m", "property": "orbital make-up of the electronic states", "method": {"name": "r²SCAN, with Löwdin's projections of the states", "program": "our DFT code", "known_error": "In our tests on 61 crystals, our DFT code and VASP agreed within 0.05 eV on a centre and 1 point on a share nine times in ten, but another choice of orbitals often changes a share by 10 to 60% of itself, and typically moves a centre by 0.1 eV, or by 0.3 for an early metal's d and 0.7 for a metal's p."}, "notes": ["Our DFT code projects the states on free atoms' orbitals, made orthogonal by Löwdin's method, and our own script averages over energy, so counts and shares are approximate.", "A shell's centre is the mean energy of the middle 80% of its filled states, over all its element's atoms, and its marks are the means around their 10% and 90% points. Its count includes its share of the bonds, so a formally empty shell has one too.", "Energies are from the Fermi level, and states are counted down to −17 eV. A shell may have gaps between its marks, so its centre is a mean and needn't be a level. Weight in a distant band can pull a mark far out, and the centre too.", "Densities of states are of both spins, and are converged to about 5%, except beside narrow peaks and in dips. Those at the Fermi level are averaged over about 0.1 eV, so beside a steep edge they take in its tail.", "The rest of the states lies in shells that aren't named, such as most elements' outer s, or in no orbital, as between the atoms. Most metals' empty p shells aren't projected on, so their neighbours' counts and shares take in part of that weight."], "values": {"filled_shells": {"Zr 4d": {"electrons_per_atom": 2.9, "centre_eV": -3.79, "lower_mark_eV": null, "upper_mark_eV": -1.0}, "C 2p": {"electrons_per_atom": 3.3, "centre_eV": -3.69, "lower_mark_eV": -5.1, "upper_mark_eV": -3.0}, "S 3p": {"electrons_per_atom": 4.6, "centre_eV": -5.33, "lower_mark_eV": -6.8, "upper_mark_eV": -3.4}}, "states_at_the_fermi_level_per_eV_per_atom": 0.078, "mean_states_per_eV_per_atom_in_ranges_from_the_fermi_level": {"−1.5 to 0 eV": 0.24, "−0.3 to 0 eV": 0.036, "0 to 0.3 eV": 0.24, "0 to 1.5 eV": 0.49}, "shares_at_the_fermi_level_percent": {"Zr 4d": 85, "C 2p": 5, "S 3p": 4, "the rest": 6}, "states_at_the_fermi_level_per_eV_per_atom_of_its_element": {"Zr 4d": 0.13, "C 2p": 0.015, "S 3p": 0.014}}, "structure": {"cell": {"a": 3.41, "c": 18.464}, "sites": [["Zr", "3a", 0, 0, 0], ["Zr", "3a", 0, 0, 0.1987], ["C", "3a", 0, 0, 0.5951], ["S", "3a", 0, 0, 0.7657]], "relaxed_in": "r²SCAN", "starting_structure": "a calculated one from the Alexandria database"}, "ground_state": {"method": "r²SCAN", "program": "our DFT code", "energy_above_hull_meV_per_atom": 23, "magnetic_order": "none"}, "notes_on_the_results": {"notes": ["Part of Zr 4d lies far down, among the s bands, which pull its lower mark down to −9.5 eV, so that isn't given as a value.", "Within 1.5 eV of the Fermi level the density of states, per eV and atom and averaged over about 0.1 eV, is highest (0.70) at +1.35 eV. Within 1.5 eV of the Fermi level it is lowest (0.034) at −0.15 eV.", "The remaining notes are on the crystal's structure and ground state.", "The crystal lies 23 meV per atom above another structure of this formula, a measured one (COD 9008972) in space group P6_3/mmc."]}, "run_times": {"this_property": ["Our DFT code, r²SCAN single point with density of states (4 atoms, 12×12×12 k-mesh, 22×22×22 k-mesh for the density of states): 12 s on 16 vCPUs (AMD EPYC)."]}}